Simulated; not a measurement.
{"formula": "TlCu2AlTe4", "space_group": "I-42m", "property": "relaxed structure and formation energy", "method": {"name": "r²SCAN+rVV10", "program": "dft"}, "notes": ["A learned potential took the relaxation's first steps, and DFT finished it. No distortion of lower symmetry was looked for, except any that an order of spins or orbitals brings, so the crystal may be unstable against one.", "The values with spin–orbit coupling rest on a further run, with no atom moved. All the others leave it out.", "The hull is built from a list of measured and predicted phases of these elements, in the same method. Most of those were relaxed by a learned potential and then loosely by DFT, which in a few left the potential's cell as it was.", "In our tests the cohesive energies of 22 transition metals missed by 0.4 eV per atom on average, and a compound carries its elements' errors in proportion.", "Without spin–orbit coupling, which lowers free atoms of Tl, Pb, Bi and Po, the cohesive energy is too high.", "The formation energy is relative to hcp Tl, fcc Cu, fcc Al and trigonal Te.", "Our list of phases has no other structure of this formula, so none was compared.", "r²SCAN+rVV10 puts Cu's and Ag's filled d levels too high, so such a compound's gap is typically 0.6 to 1.1 eV too narrow, and can close."], "caution": "Some of these results are doubtful; see the notes after them.", "values": {"formation_energy_eV_per_atom": -0.265, "energy_above_hull_meV_per_atom": 44, "cohesive_energy_eV_per_atom": 3.31, "band_gap_eV": 0.0, "states_at_fermi_level_per_eV_per_atom": 0.04, "unenhanced_sommerfeld_coefficient_mJ_per_K2_per_mol_of_atoms": 0.09, "density_g_per_cm3": 6.25, "volume_Å3_per_atom": 28.87, "magnetic_order": "none", "formation_energy_with_spin_orbit_eV_per_atom": -0.258, "band_gap_with_spin_orbit_eV": 0.0, "states_at_fermi_level_with_spin_orbit_per_eV_per_atom": 0.03, "dimensions_of_bonding": 3, "is_polar": false, "nearest_neighbours_Å": {"Cu–Te": 2.57, "Al–Te": 2.63, "Tl–Te": 2.88}, "neighbours": {"Tl": "4 Te at 2.88 Å [TlTe₄ tetrahedron]", "Cu": "4 Te at 2.57 Å [CuTe₄ tetrahedron, angles 106 to 116°]", "Al": "4 Te at 2.63 Å [AlTe₄ tetrahedron, angles 100 to 114°]", "Te": "2 Cu at 2.57 Å, 1 Al at 2.63 Å and 1 Tl at 2.88 Å"}, "lowest_mixture_of_other_formulas": [{"formula": "CuTe", "space_group": "Pmmn", "share_of_atoms": 0.5, "formation_energy_eV_per_atom": -0.069, "structure_is_from": "the Materials Project"}, {"formula": "TlAlTe2", "space_group": "I4/mcm", "share_of_atoms": 0.5, "formation_energy_eV_per_atom": -0.55, "structure_is_by_analogy": true}], "energy_above_that_mixture_meV_per_atom": 44}, "structure": {"cell": {"a": 6.158, "c": 12.18}, "sites": [["Tl", "2a", 0, 0, 0], ["Cu", "4d", 0, 0.5, 0.25], ["Al", "2b", 0, 0, 0.5], ["Te", "8i", 0.2318, 0.2318, 0.3612]], "relaxed_in": "r²SCAN+rVV10", "before_relaxation": {"source": "a calculated one from the Alexandria database", "space_group": "I-42m", "cell": {"a": 6.264, "c": 12.325}, "sites": [["Tl", "2a", 0, 0, 0], ["Cu", "4d", 0, 0.5, 0.25], ["Al", "2b", 0, 0, 0.5], ["Te", "8i", 0.2304, 0.2304, 0.3607]]}}, "notes_on_the_results": {"notes": ["The states at the Fermi level are averaged over about 0.1 eV. Its bands overlap so little that this average may be what gives it most of them, so they and the Sommerfeld coefficient are only rough.", "Through its 4 Te, Tl shares corners with 8 Cu and 4 Al. Through its 4 Te, Cu shares corners with 4 Tl, 4 Cu (Cu–Te–Cu 116°) and 4 Al. Through its 4 Te, Al shares corners with 4 Tl and 8 Cu.", "No lower state came from starting with parallel spins.", "It has no gap, as the valence and conduction bands overlap, by at least 0.09 eV.", "With spin–orbit coupling it has no gap, as the valence and conduction bands overlap by at least 0.21 eV. Without it there is none, as they overlap by at least 0.09 eV. The two overlaps come from different k-points, so a change in them needn't all be the coupling's."], "on_the_method": {"known_error": "On compounds with a large volume per atom in our tests, it missed measured formation enthalpies by 0.06 eV per atom and volumes by 1.7% on average. Its competing phases and elements may have used any of our builds. Put on one zero, their energies agreed within 0.13 meV per atom in nine of ten, but about one magnetic run in fifty ended in another state."}}, "run_times": {"relaxation_and_ground_state": ["The learned potential PET-MAD, first guess at the structure, which DFT may not use (8 atoms): 9 s on 4 vCPUs (AMD EPYC).", "r²SCAN+rVV10 single point, 5 runs (8 atoms): from 13 s (147 k-points, light settings) to 33 s (147 k-points, spin-polarised, light settings) on 4 vCPUs (Intel Xeon), summing to 2.1 min.", "r²SCAN+rVV10 relaxation (8 atoms, 200 k-points, 5 steps): 16 s on 16 vCPUs (Intel Xeon).", "r²SCAN+rVV10 single point with band energies, 2 runs (8 atoms, 200 k-points): 21 s (bands at 112 k-points) and 46 s (bands at 301 k-points) on 16 vCPUs (Intel Xeon).", "r²SCAN+rVV10 single point with band energies (8 atoms, 200 k-points, bands at 7 k-points): 36 s on 4 vCPUs (Intel Xeon).", "r²SCAN+rVV10 single point with density of states (8 atoms, 75 k-points, 600-point k-mesh for the density of states): 51 s on 4 vCPUs (Intel Xeon).", "r²SCAN+rVV10+SOC single point with density of states (8 atoms, 75 k-points, 600-point k-mesh for the density of states): 77 s on 16 vCPUs (Intel Xeon).", "r²SCAN+rVV10+SOC single point with band energies (8 atoms, 75 k-points, bands at 9 k-points): 12 s on 16 vCPUs (Intel Xeon).", "Together these used 61 vCPU-minutes."]}}